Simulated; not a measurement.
{"formula": "Ba2HfMoO6", "space_group": "I4/mmm", "property": "band gap", "method": {"name": "HSE06, without phonons or spin–orbit coupling", "program": "dft", "known_error": "In our one test on a magnet of a 4d or 5d metal HSE06's gap was about 2 eV wider than the measured one, and in 44 magnetic insulators of 3d metals it missed by 0.7 eV on average."}, "notes": ["Those differ slightly, which adds to the error of any difference between the runs, and can by itself fail a check.", "Whether the gap is direct is judged in the zone of the magnetic cell, which is twice as large as the crystal's primitive cell and folds its bands.", "An atomic sphere holds only a third to three quarters of a 4d or 5d ion's spin.", "The remaining notes are on the crystal's structure and ground state.", "The gap in r²SCAN+U may be too narrow, but a U on Mo or W can also open a gap in a crystal that is really a metal.", "r²SCAN+U can choose the wrong magnetic order, or give one to a crystal that really has none."], "caution": "Some of these results are doubtful; see the notes after them.", "values": {"band_gap_eV": 0.92, "gap_type": "indirect", "least_direct_gap_eV": 0.97, "band_gap_with_spin_orbit_eV": null, "sizes_of_the_largest_moments_within_atomic_spheres_μB": {"Mo": 1.05}}, "structure": {"cell": {"a": 5.805, "c": 8.376}, "sites": [["Ba", "4d", 0, 0.5, 0.25], ["Hf", "2a", 0, 0, 0], ["Mo", "2b", 0, 0, 0.5], ["O", "4e", 0, 0, 0.2477], ["O", "8h", 0.2542, 0.2542, 0]], "relaxed_in": "r²SCAN+U (U = 2.7 eV on Mo)", "starting_structure": "a calculated one from the Alexandria database"}, "ground_state": {"method": "r²SCAN+U", "program": "dft", "energy_above_hull_meV_per_atom": 7, "band_gap_eV": 0.8, "band_gap_with_spin_orbit_eV": 0.79, "magnetic_order": "antiferromagnetic"}, "notes_on_the_results": {"notes": ["HSE06 can hold up moments and open a false gap in a compound of a 4d or 5d metal that is really a metal, as many ruthenates and molybdates are.", "HSE06 with spin–orbit coupling isn't set up here for magnets. The change that the coupling makes in r²SCAN+U would leave a gap of 0.91 eV, but what it does to this partly filled shell there needn't hold in HSE06."]}, "run_times": {"this_property": ["HSE06 single point (20 atoms, 32 k-points, spin-polarised): 31 s on 16 vCPUs (AMD EPYC).", "PBEsol+U single point, 2 runs (20 atoms, 8 k-points, spin-polarised): 10 to 13 s each on 4 vCPUs (AMD EPYC).", "PBEsol+U search for the lowest filling of the orbitals (20 atoms, 8 k-points, spin-polarised, light settings): 36 s on 4 vCPUs (AMD EPYC).", "HSE06 single point (20 atoms, 32 k-points, spin-polarised): 2.7 min on 16 vCPUs (AMD EPYC).", "Together these used 55 vCPU-minutes."]}}